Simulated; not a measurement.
{"formula": "C17H11N3", "space_group": "P-1", "property": "electric field gradients and quadrupole couplings", "method": {"name": "r²SCAN+rVV10", "program": "dft", "known_error": "In our tests on 74 crystals, 83 quadrupole couplings of various elements lay typically 10% from the measured ones, and within 25% four times in five, though small ones can be far off."}, "notes": ["The gradients are for atoms at rest. Vzz is the tensor's principal value of largest size. A coupling is the size of eQVzz/h, for the isotope's tabulated quadrupole moment Q (Stone, IAEA, INDC(NDS)-0833, 2021). A site's number counts its element's sites in the structure's order.", "Our tests had no ²H, and no ¹⁴N in a molecule. Where water or a CH₃, NH₃ or NH₄ group turns, a measured coupling is an average, and can be far smaller.", "The remaining notes are on the crystal's structure and ground state.", "In a crystal of molecules, the gap in r²SCAN+rVV10 was typically 35 to 45% narrower than by G₀W₀ in our tests."], "values": {"sites": {"C1": {"Vzz_1e21_V_per_m2": -2.62, "asymmetry": 0.76}, "C2": {"Vzz_1e21_V_per_m2": 2.92, "asymmetry": 0.19}, "C3": {"Vzz_1e21_V_per_m2": 2.5, "asymmetry": 0.2}, "C4": {"Vzz_1e21_V_per_m2": 3.78, "asymmetry": 0.08}, "C5": {"Vzz_1e21_V_per_m2": 3.02, "asymmetry": 0.23}, "C6": {"Vzz_1e21_V_per_m2": 2.73, "asymmetry": 0.15}, "C7": {"Vzz_1e21_V_per_m2": 2.22, "asymmetry": 0.57}, "C8": {"Vzz_1e21_V_per_m2": 2.63, "asymmetry": 0.13}, "C9": {"Vzz_1e21_V_per_m2": 2.68, "asymmetry": 0.31}, "C10": {"Vzz_1e21_V_per_m2": 2.64, "asymmetry": 0.41}, "C11": {"Vzz_1e21_V_per_m2": 3.63, "asymmetry": 0.65}, "C12": {"Vzz_1e21_V_per_m2": 3.88, "asymmetry": 0.06}, "C13": {"Vzz_1e21_V_per_m2": 2.89, "asymmetry": 0.31}, "C14": {"Vzz_1e21_V_per_m2": 2.91, "asymmetry": 0.23}, "C15": {"Vzz_1e21_V_per_m2": 2.82, "asymmetry": 0.42}, "C16": {"Vzz_1e21_V_per_m2": 2.91, "asymmetry": 0.03}, "C17": {"Vzz_1e21_V_per_m2": 2.96, "asymmetry": 0.55}, "H1": {"Vzz_1e21_V_per_m2": 2.87, "asymmetry": 0.07, "isotope": "2H", "quadrupole_coupling_size_MHz": 0.198, "highest_NQR_line_MHz": 0.152}, "H2": {"Vzz_1e21_V_per_m2": 2.84, "asymmetry": 0.04, "isotope": "2H", "quadrupole_coupling_size_MHz": 0.196, "highest_NQR_line_MHz": 0.149}, "H3": {"Vzz_1e21_V_per_m2": 2.9, "asymmetry": 0.07, "isotope": "2H", "quadrupole_coupling_size_MHz": 0.2, "highest_NQR_line_MHz": 0.153}, "H4": {"Vzz_1e21_V_per_m2": 2.82, "asymmetry": 0.04, "isotope": "2H", "quadrupole_coupling_size_MHz": 0.195, "highest_NQR_line_MHz": 0.148}, "H5": {"Vzz_1e21_V_per_m2": 2.84, "asymmetry": 0.07, "isotope": "2H", "quadrupole_coupling_size_MHz": 0.196, "highest_NQR_line_MHz": 0.151}, "H6": {"Vzz_1e21_V_per_m2": 2.91, "asymmetry": 0.08, "isotope": "2H", "quadrupole_coupling_size_MHz": 0.201, "highest_NQR_line_MHz": 0.155}, "H7": {"Vzz_1e21_V_per_m2": 2.73, "asymmetry": 0.07, "isotope": "2H", "quadrupole_coupling_size_MHz": 0.188, "highest_NQR_line_MHz": 0.145}, "H8": {"Vzz_1e21_V_per_m2": 2.71, "asymmetry": 0.09, "isotope": "2H", "quadrupole_coupling_size_MHz": 0.188, "highest_NQR_line_MHz": 0.145}, "H9": {"Vzz_1e21_V_per_m2": 2.84, "asymmetry": 0.06, "isotope": "2H", "quadrupole_coupling_size_MHz": 0.197, "highest_NQR_line_MHz": 0.15}, "H10": {"Vzz_1e21_V_per_m2": 2.9, "asymmetry": 0.06, "isotope": "2H", "quadrupole_coupling_size_MHz": 0.201, "highest_NQR_line_MHz": 0.153}, "H11": {"Vzz_1e21_V_per_m2": 2.81, "asymmetry": 0.08, "isotope": "2H", "quadrupole_coupling_size_MHz": 0.194, "highest_NQR_line_MHz": 0.149}, "N1": {"Vzz_1e21_V_per_m2": -8.61, "asymmetry": 0.19, "Vzz_axis": "at 58° to its shortest bond (to C)", "isotope": "14N", "quadrupole_coupling_size_MHz": 4.25, "highest_NQR_line_MHz": 3.39}, "N2": {"Vzz_1e21_V_per_m2": -9.7, "asymmetry": 0.29, "Vzz_axis": "at 57° to its shortest bond (to C)", "isotope": "14N", "quadrupole_coupling_size_MHz": 4.8, "highest_NQR_line_MHz": 3.94}, "N3": {"Vzz_1e21_V_per_m2": -9.81, "asymmetry": 0.29, "Vzz_axis": "at 57° to its shortest bond (to C)", "isotope": "14N", "quadrupole_coupling_size_MHz": 4.85, "highest_NQR_line_MHz": 3.99}}}, "structure": {"cell": {"a": 6.953, "b": 8.527, "c": 11.659, "alpha": 78.81, "beta": 75.42, "gamma": 64.58}, "sites": [["C", "2i", 0.0139, 0.2758, 0.253], ["C", "2i", 0.0026, 0.3007, 0.4573], ["C", "2i", 0.1103, 0.292, 0.3394], ["C", "2i", 0.1381, 0.8799, 0.21], ["C", "2i", 0.1732, 0.1538, 0.0711], ["C", "2i", 0.1804, 0.7057, 0.2059], ["C", "2i", 0.1863, 0.9728, 0.1033], ["C", "2i", 0.2032, 0.7019, 0.5104], ["C", "2i", 0.1929, 0.727, 0.7149], ["C", "2i", 0.2557, 0.1676, 0.9415], ["C", "2i", 0.2665, 0.6321, 0.0982], ["C", "2i", 0.2702, 0.3077, 0.8628], ["C", "2i", 0.276, 0.8848, 0.9993], ["C", "2i", 0.2996, 0.7158, 0.597], ["C", "2i", 0.3166, 0.0073, 0.8982], ["C", "2i", 0.3464, 0.278, 0.7432], ["C", "2i", 0.408, 0.1123, 0.7096], ["H", "2i", 0.0794, 0.3111, 0.5243], ["H", "2i", 0.0689, 0.9393, 0.293], ["H", "2i", 0.1436, 0.6261, 0.2856], ["H", "2i", 0.2218, 0.4342, 0.8929], ["H", "2i", 0.2713, 0.2923, 0.3125], ["H", "2i", 0.2882, 0.6924, 0.4188], ["H", "2i", 0.2683, 0.7364, 0.7827], ["H", "2i", 0.2963, 0.4971, 0.0948], ["H", "2i", 0.3584, 0.3827, 0.6762], ["H", "2i", 0.4604, 0.7169, 0.5729], ["H", "2i", 0.4728, 0.0874, 0.6167], ["N", "2i", 0.1145, 0.28, 0.1333], ["N", "2i", 0.3157, 0.7196, 0.9942], ["N", "2i", 0.3947, 0.9756, 0.7851]], "relaxed_in": "r²SCAN+rVV10", "starting_structure": "a measured one from the Crystallography Open Database"}, "ground_state": {"method": "r²SCAN+rVV10", "program": "dft", "energy_above_hull_meV_per_atom": 233, "magnetic_order": "none"}, "notes_on_the_results": {"notes": ["By Löwdin's projections, N1's p orbital along the axis of Vzz holds 1.58 electrons, and the two across it 1.15 each on average; N2's p orbital along the axis of Vzz holds 1.61 electrons, and the two across it 1.14 each on average; N3's p orbital along the axis of Vzz holds 1.61 electrons, and the two across it 1.14 each on average. These counts move charge from anions to cations, so they compare only between sites with like neighbours, and to about 0.03 electron. In our tests such counts followed large changes of a gradient, but not always those of about 10%.", "The remaining notes are on the crystal's structure and ground state.", "Its volume ends 7% smaller than in the measured structure from which it began. The calculation leaves out thermal and zero-point expansion."]}, "run_times": {"this_property": ["r²SCAN+rVV10 single point with electric field gradients (62 atoms, 80 k-points): 16 s on 16 vCPUs (AMD EPYC).", "r²SCAN+rVV10 single point (62 atoms, 80 k-points): 64 s on 16 vCPUs (Intel Xeon).", "Together these used 21 vCPU-minutes."]}}